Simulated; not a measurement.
{"formula": "Mn3Al2Si3O12", "space_group": "Ia-3d", "property": "orbital make-up of the electronic states", "method": {"name": "r²SCAN+U (U = 1.7 eV on Mn), with Löwdin's projections of the states", "program": "our DFT code", "known_error": "In our tests on eleven compounds of Cr to Ni, VASP's U, which acts on other orbitals than our DFT code's, gave the d states 1 to 9 points more of the valence edge, in one made the lowest empty state another band's, and moved the d states' centre up by up to 0.4 eV and the anion's p down by up to 0.6 in the five where those were compared, while another choice of orbitals often changes a share by 10 to 60% of itself."}, "notes": ["Our DFT code projects the states on free atoms' orbitals, made orthogonal by Löwdin's method, and our own script averages over energy, so counts and shares are approximate.", "A shell's centre is the mean energy of the middle 80% of its filled states, over all its element's atoms, and its marks are the means around their 10% and 90% points. Its count includes its share of the bonds, so a formally empty shell has one too.", "What a shell has below the lowest energy that is counted, as in the 2s bands of N, O and F, is left out, so its count can be short.", "Energies are from the valence-band top, and states are counted down to −12 eV. A shell may have gaps between its marks, so its centre is a mean and needn't be a level. Weight in a distant band can pull a mark far out, and the centre too.", "The U lowers the filled states of the shell that it acts on and raises the empty ones, so these figures depend on its size.", "The shares of the highest filled and the lowest empty state are means over any states that are degenerate with them. Those within 0.3 eV can differ, since a flatter band nearby can outweigh that state.", "The remaining notes are on the crystal's structure and ground state.", "In our tests on oxides of divalent Mn or Ni, the gap in r²SCAN with a U was mostly too narrow, by up to 1.8 eV.", "r²SCAN+U can choose the wrong magnetic order, or give one to a crystal that really has none."], "caution": "Some of these results are doubtful; see the notes after them.", "values": {"filled_shells": {"Mn 3d": {"electrons_per_atom": 5.2, "centre_eV": -1.99, "lower_mark_eV": -4.3, "upper_mark_eV": -0.3}, "Al 3p": {"electrons_per_atom": 0.7, "centre_eV": -5.59, "lower_mark_eV": -7.6, "upper_mark_eV": -3.2}, "Si 3p": {"electrons_per_atom": 0.9, "centre_eV": -5.38, "lower_mark_eV": -6.8, "upper_mark_eV": -2.9}, "O 2p": {"electrons_per_atom": 5.2, "centre_eV": -3.77, "lower_mark_eV": -6.7, "upper_mark_eV": -1.3}}, "shares_within_0.3_eV_of_the_valence_band_top_percent": {"O 2p": 51, "Mn 3d": 45, "Si 3p": 1, "the rest": 2}, "shares_within_0.3_eV_of_the_conduction_band_bottom_percent": {"Mn 3d": 21, "O 2p": 4, "Al 3p": 1, "Si 3p": 1, "the rest": 74}, "shares_of_the_highest_filled_state_percent": {"O 2p": 53, "Mn 3d": 44, "Si 3p": 1, "the rest": 2}, "shares_of_the_lowest_empty_state_percent": {"Mn 3d": 9, "O 2p": 2, "the rest": 90}}, "structure": {"cell": {"a": 11.623}, "sites": [["Mn", "24c", 0.125, 0, 0.25], ["Al", "16a", 0, 0, 0], ["Si", "24d", 0.375, 0, 0.25], ["O", "96h", 0.0352, 0.0475, 0.6522]], "relaxed_in": "r²SCAN+U (U = 1.7 eV on Mn)", "starting_structure": "a measured one from the Crystallography Open Database"}, "ground_state": {"method": "r²SCAN+U", "program": "our DFT code", "energy_above_hull_meV_per_atom": 0, "magnetic_order": "antiferromagnetic", "kind_of_order_is_decided_in_this_method": false}, "notes_on_the_results": {"notes": ["The rest of the states lies in shells that aren't named, such as most elements' outer s, or in no orbital, as between the atoms. At the conduction-band bottom it is so large that the named shells are a poor description. Most metals' empty p shells aren't projected on, so their neighbours' counts and shares take in part of that weight.", "The remaining notes are on the crystal's structure and ground state.", "The magnetic order is undecided, since the lowest states are too close to rank with confidence.", "The gap depends on the order: in r²SCAN+U and on the same k-points, another state, with a net moment of 5.0 μB per formula unit, has a gap that is 0.10 eV narrower."]}, "run_times": {"this_property": ["Our DFT code, r²SCAN+U single point with density of states (80 atoms, 3×3×3 k-mesh, 7×7×7 k-mesh for the density of states, spin-polarised): 15 min on 16 vCPUs (AMD EPYC)."]}}